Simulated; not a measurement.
{"formula": "ZnP2S6", "space_group": "C2/c", "property": "point defect", "of": {"defect": "N on S's site", "site": ["S", "8f", 0.1515, 0.44, 0.5793]}, "method": {"name": "r²SCAN supercell at one k-point, searched from several starting structures in PBEsol, corrected for its size, and set against HSE06's band edges", "program": "VASP 6.6.1, with our DFT code for the band edges and the permittivity, and pydefect 0.10.1 for the correction", "known_error": "Twenty-four acceptors' levels were 0.26 eV from measured ones on average, and mostly too deep, and localised holes were up to 0.8 eV too deep; formation energies were 0.5 eV off for Schottky and Frenkel pairs, nearly all in halides, and a like calculation of neutral oxygen vacancies was 0.8 eV off."}, "notes": ["The remaining notes are on the crystal's structure and ground state.", "The gap in r²SCAN is typically 20 to 30% too narrow, by our tests."], "caution": "Some of these results are doubtful; see the notes after them.", "structure": {"cell": {"a": 12.508, "b": 12.54, "c": 5.671, "beta": 116.63}, "sites": [["Zn", "4e", 0, 0.2132, 0.25], ["P", "8f", 0.219, 0.4152, 0.3005], ["S", "8f", 0.1067, 0.0864, 0.5923], ["S", "8f", 0.1299, 0.2854, 0.1034], ["S", "8f", 0.1515, 0.44, 0.5793]], "relaxed_in": "r²SCAN", "starting_structure": "a calculated one from the Alexandria database"}, "values": {"host_band_gap_eV": 3.04, "stable_charges": [0, -1], "further_charges_may_be_stable": true, "transition_levels": [{"charges": "0/-1", "above_valence_band_eV": 0.8, "below_conduction_band_eV": 2.24, "kind": "hole localised at the defect"}], "formation_energy_with_fermi_level_at_valence_band_top_eV": {"0": 1.84, "-1": 2.64}, "formation_energy_with_fermi_level_in_mid_gap_eV": 1.12, "growth_for_these_energies": {"favours_the_defect": "most", "chemical_potentials_from_elements_at_0_K_eV": {"N": -1.03, "S": -0.03}, "in_equilibrium_with": ["the phases into which the crystal would decompose, in its place", "N₂ gas at 1000 K and 1 bar", "solid P₂S₇ from the Materials Project", "solid P₄S₁₀ from the Materials Project"]}, "unpaired_electrons": {"0": 1, "-1": 0}, "capture_of_a_carrier": {"charge_before": 0, "captures": "electron", "zero_phonon_line_eV": 2.24, "relaxation_energy_eV": 0.62, "mean_phonon_energy_meV": 42, "huang_rhys_factor": 14.9, "classical_barrier_to_nonradiative_capture_eV": 1.06, "emission_peak_if_radiative_eV": 1.62, "emission_width_at_300_K_eV": 0.46}}, "ground_state": {"method": "r²SCAN", "program": "our DFT code", "energy_above_hull_meV_per_atom": 45, "magnetic_order": "none"}, "notes_on_the_results": {"notes": ["Charges from +1 to −1 were calculated, in a supercell of 54 atoms whose images lie 11.2 Å apart. There, at one mean-value k-point, away from Γ, VASP relaxed ten defect structures with PBEsol, and then, with r²SCAN, the best at each charge that the defect held. A relaxation stops, often at its first step in the second functional, once it is predicted to gain under 4 meV more in the first or 8 meV in the second, and that gain is counted. One that runs out of steps may have up to 50 meV left. The size correction (after Kumagai and Oba) uses a static permittivity of 7.5 to 10.8 by axis. Of three sites it is on the one that is lowest at a charge of −1, by 1.08 and 1.20 eV in PBEsol. Its other charges were started only there, and on another site its levels may differ.", "Aligned by the mean electrostatic potential, HSE06's valence-band top lies 0.44 eV below r²SCAN's, and its conduction-band bottom 0.26 eV above r²SCAN's, whose gap is 2.35 eV with the supercell's settings. Unless it is said below, a deep level stays put while those edges move, so its depth changes by that edge's shift.", "At the level (0/−1) the hole is localised on a pair of S that were 3.25 Å apart. Its energy is taken from the orbital that it empties, in the distorted cell with that orbital filled, since r²SCAN would spread it out, and moves with the valence-band top from r²SCAN to HSE06. It isn't known whether the defect can turn positive, since no starting structure put a second hole into the first one's distortion.", "At a charge of −1, it has 2 P at 1.60 Å, where S had 2 P at 2.12 to 2.15 Å, and lies 0.5 Å off the site. At a charge of 0 the defect has the localised hole. It is shared by two S, which close from 3.25 to 2.99 Å and hold 49% and 32% of its orbital.", "These energies put the crystal 45 meV per atom above its competing phases of other formulas, so it is taken as level with them, which narrows the chemical potentials' range or fixes them.", "At a charge of 0 the defect can capture an electron from the conduction-band bottom, which frees 2.24 eV. The atoms then move, by 3.6 amu^½ Å in mass-weighted distance, and give 0.62 eV to phonons, so the emission peaks at 1.62 eV. Of that relaxation, 0.13 eV is the correction for the cell's size, mostly for the ions' polarisation beyond it. The motion and its forces are only those within the cell. By the forces that set off that motion, the phonons' mean energy is 42 meV, and so the Huang–Rhys factor is 15. That makes the band 0.38 eV wide at half its height in the cold, and 0.46 eV at 300 K. The two states' parabolas cross 1.1 eV up, which is the classical barrier to capture without light. Any error in HSE06's gap passes into these energies. Stiff modes rule the phonons' mean energy, so the Huang–Rhys factor is a lower bound. The electron is taken from its band's edge, though by this method it first traps itself in this crystal, by 0.64 eV, which would lower the zero-phonon line by as much. In our tests in GaN, this method's emission peaks were 0.15 to 0.9 eV too low.", "N₂ is taken as no richer than at 1000 K and 1 bar, and all else is at 0 K. With the Fermi level less than 0.40 eV below the conduction-band bottom its energy is below zero, so it would form until it had pushed the Fermi level back.", "Only the nearest neighbours are listed, so longer bonds may be left out. HSE06 often makes so wide a gap too narrow, by a few tenths of an eV or, in the widest, by over 2 eV, so levels may lie further from one edge or both than is given, and one just inside the true gap may be missed. The edges' error also passes into the formation energies of charged states, and of those with a shallow or localised carrier."]}, "run_times": {"this_property": ["Our DFT code, r²SCAN single point (18 atoms, 24 k-points): 16 s on 4 vCPUs (Intel Xeon).", "Our DFT code, HSE06 single point with band energies (18 atoms, 24 k-points, bands at 3 k-points): 69 s on 16 vCPUs (AMD EPYC).", "Our DFT code, r²SCAN single point with band energies (18 atoms, 45 k-points, bands at 4 k-points): 18 s on 4 vCPUs (Intel Xeon).", "Our DFT code, r²SCAN DFPT Γ-point phonons, permittivity and Born charges with their ground state (18 atoms, 45 k-points, further k-points of its own for the field's response): 35 s on 16 vCPUs (AMD EPYC).", "pydefect, finite-size charge corrections, 17 runs: 2 to 3 s each on 4 vCPUs (AMD EPYC), summing to 37 s.", "Its runs, timed or not, include those on the perfect crystal, and any on an element, but not those behind its hull of competing phases."]}}